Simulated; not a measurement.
{"formula": "Sr2In7Ga", "space_group": "P-4m2", "property": "electric field gradients and quadrupole couplings", "method": {"name": "r²SCAN", "program": "dft", "known_error": "In our tests on 74 crystals, 83 quadrupole couplings of various elements lay typically 10% from the measured ones, and within 25% four times in five, though small ones can be far off."}, "notes": ["The gradients are for atoms at rest. Vzz is the tensor's principal value of largest size. A coupling is the size of eQVzz/h, for the isotope's tabulated quadrupole moment Q (Stone, IAEA, INDC(NDS)-0833, 2021). A site's number counts its element's sites in the structure's order.", "Spin–orbit coupling is left out, which can move the gradients at and beside In. In our tests it moved some heavy elements' by next to nothing, and Bi's in Bi₂Se₃ by over half."], "structure": {"cell": {"a": 4.863, "c": 11.99}, "sites": [["Sr", "2g", 0, 0.5, 0.2581], ["In", "1a", 0, 0, 0], ["In", "1b", 0.5, 0.5, 0], ["In", "1c", 0.5, 0.5, 0.5], ["In", "2g", 0, 0.5, 0.6281], ["In", "2g", 0, 0.5, 0.8607], ["Ga", "1d", 0, 0, 0.5]], "relaxed_in": "r²SCAN", "starting_structure": "a calculated one from the Alexandria database"}, "values": {"sites": {"Sr": {"Vzz_1e21_V_per_m2": 1.35, "asymmetry": 0.12, "isotope": "87Sr", "quadrupole_coupling_size_MHz": 9.96, "highest_NQR_line_MHz": 1.66}, "In1": {"Vzz_1e21_V_per_m2": -8.54, "asymmetry": 0.0, "isotope": "115In", "quadrupole_coupling_size_MHz": 159, "highest_NQR_line_MHz": 26.6}, "In2": {"Vzz_1e21_V_per_m2": -9.02, "asymmetry": 0.0, "isotope": "115In", "quadrupole_coupling_size_MHz": 168, "highest_NQR_line_MHz": 28.1}, "In3": {"Vzz_1e21_V_per_m2": -8.22, "asymmetry": 0.0, "isotope": "115In", "quadrupole_coupling_size_MHz": 153, "highest_NQR_line_MHz": 25.6}, "In4": {"Vzz_1e21_V_per_m2": 3.9, "asymmetry": 0.42, "isotope": "115In", "quadrupole_coupling_size_MHz": 72.7, "highest_NQR_line_MHz": 11.9}, "In5": {"Vzz_1e21_V_per_m2": -4.47, "asymmetry": 0.06, "isotope": "115In", "quadrupole_coupling_size_MHz": 83.4, "highest_NQR_line_MHz": 13.9}, "Ga": {"Vzz_1e21_V_per_m2": -6.0, "asymmetry": 0.0, "Vzz_axis": "along c", "isotope": "69Ga", "quadrupole_coupling_size_MHz": 24.8, "highest_NQR_line_MHz": 12.4}}}, "ground_state": {"method": "r²SCAN", "program": "dft", "energy_above_hull_meV_per_atom": 21, "magnetic_order": "none"}, "notes_on_the_results": {"notes": ["By Löwdin's projections, Ga's p orbital along the axis of Vzz holds 0.79 electrons, and the two across it 0.59 each on average. These counts move charge from anions to cations, so they compare only between sites with like neighbours, and to about 0.03 electron. In our tests an imbalance of under 0.2 electron followed the gradient poorly.", "At Sr, In1, In2, In3, In4 and In5, a coarser mesh of k-points may change the gradient by up to a quarter, or by 0.04 × 10²¹ V/m² where it is small."]}, "run_times": {"this_property": ["r²SCAN single point with electric field gradients, 2 runs (10 atoms): 17 s (726 k-points) and 28 s (1,440 k-points) on 16 vCPUs (AMD EPYC).", "r²SCAN single point (10 atoms, 294 k-points): 39 s on 4 vCPUs (AMD EPYC).", "Together these used 15 vCPU-minutes."]}}